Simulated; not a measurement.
{"material": "amorphous Hf₇₀La₃₀ oxynitride with 50% N", "nominal_atomic_percent": {"Hf": 28.23, "La": 12.1, "N": 29.84, "O": 29.84}, "how_its_cells_were_made": "The learned potential PET-MAD-S 1.6 cooled 6 melts of about 101 atoms (starting temperature 4400 to 4500 K) at 97 to 99 K/ps, with its pressure corrected to DFT's, to 45% of their starting temperature, and then to 300 K in a few ps. VASP, in r²SCAN+rVV10 without spin, then relaxed each glass's atoms and volume at 0 K. Springs kept the hot anions from pairing. So fast a quench leaves more disorder than a real glass has, and the composition may really crystallise or unmix.", "cell": "Number 2 of 6. One cell's values scatter about the glass's.", "atoms_in_the_cell": {"Hf": 29, "La": 12, "N": 30, "O": 31}, "structure": {"method": "A learned potential's quench, last relaxed in r²SCAN+rVV10 by our DFT code.", "cubic_cell_side_angstrom": 11.343, "positions_angstrom": {"Hf": [[4.26, 9.36, 7.3], [7.35, 1.43, 3.75], [7.38, 10.42, 6.47], [5.42, 9.86, 3.84], [7.6, 3.1, 6.97], [5.0, 1.31, 6.68], [1.53, 0.36, 6.89], [10.72, 6.86, 9.88], [7.65, 7.44, 1.1], [11.33, 3.06, 8.98], [2.87, 3.75, 6.99], [5.19, 5.04, 1.43], [10.62, 9.46, 7.04], [5.04, 1.92, 1.51], [10.65, 2.92, 2.43], [0.57, 1.27, 0.06], [2.79, 1.49, 3.81], [8.28, 8.9, 3.88], [7.56, 8.44, 8.98], [2.97, 10.66, 1.54], [3.31, 0.26, 10.04], [4.93, 3.81, 4.46], [4.79, 6.83, 4.75], [2.13, 9.08, 4.23], [2.62, 3.51, 0.39], [8.74, 0.9, 8.98], [5.7, 2.69, 9.67], [1.6, 9.05, 9.52], [8.61, 1.48, 0.58]], "La": [[1.75, 6.87, 6.86], [6.2, 10.35, 0.27], [8.47, 4.61, 10.42], [1.98, 4.9, 3.6], [10.75, 3.16, 5.64], [8.16, 4.65, 3.41], [10.8, 6.93, 2.28], [10.44, 9.78, 0.47], [10.71, 11.22, 3.82], [2.97, 7.48, 1.14], [7.86, 6.62, 6.36], [4.61, 6.19, 9.16]], "N": [[10.72, 4.83, 9.69], [3.83, 9.96, 11.08], [3.76, 9.14, 2.81], [6.84, 8.27, 10.77], [10.72, 4.74, 3.36], [6.34, 2.53, 5.35], [9.44, 7.18, 0.23], [6.97, 1.07, 1.7], [4.74, 3.59, 11.28], [7.13, 1.05, 7.48], [3.44, 8.32, 5.65], [4.36, 0.4, 2.78], [3.59, 2.3, 5.44], [7.55, 10.88, 4.38], [3.21, 8.11, 8.55], [10.43, 1.64, 10.06], [1.38, 10.87, 10.83], [8.86, 8.88, 5.93], [6.3, 8.3, 4.89], [0.85, 7.93, 11.08], [3.4, 11.18, 7.89], [3.57, 3.15, 2.66], [4.37, 2.62, 8.13], [4.34, 6.0, 2.97], [7.7, 2.26, 10.19], [10.45, 0.81, 1.45], [0.14, 8.0, 8.31], [3.79, 5.14, 5.67], [9.22, 2.13, 3.87], [9.91, 9.24, 2.69]], "O": [[5.25, 10.77, 5.78], [6.31, 7.15, 7.96], [1.15, 4.63, 5.99], [10.9, 0.13, 6.2], [2.98, 1.33, 0.64], [4.7, 6.43, 0.1], [8.73, 4.43, 5.89], [8.84, 10.22, 8.21], [8.49, 11.04, 10.78], [6.19, 9.67, 7.99], [7.13, 5.52, 1.11], [9.51, 2.56, 7.73], [0.83, 2.13, 3.86], [0.72, 10.5, 8.22], [0.93, 2.93, 1.3], [1.32, 10.39, 2.61], [1.56, 7.31, 3.33], [6.34, 5.4, 4.9], [2.2, 5.27, 1.1], [6.81, 4.2, 8.45], [8.88, 6.95, 8.74], [2.68, 5.15, 8.37], [2.14, 11.14, 5.02], [6.8, 9.11, 2.26], [1.68, 2.68, 10.1], [1.2, 2.32, 7.35], [0.52, 8.86, 5.56], [8.44, 6.94, 3.13], [9.12, 3.42, 1.15], [5.16, 0.99, 10.65], [6.16, 3.42, 2.68]]}}, "density": {"method": "The volume that VASP's r²SCAN+rVV10 gave after the learned potential's quench.", "known_error": "It was 4% from the measured density (root mean square) in 45 oxide glasses and dense films.", "g_per_cm3": 8.83}, "thermal_conductivity": {"method": "Calculated by the harmonic theory of Allen and Feldman, in r²SCAN+rVV10 without spin, by our plane-wave PAW DFT code. That relaxed the cell's atoms again at its volume, to 0.003 eV/Å, and found its force constants by perturbation theory, at 500 eV and Γ. They were interpolated to 4×4×4 wavevectors, with the long-ranged forces of the Born charges. A mode's diffusivity sums its couplings to the others by the heat flux, and we gave that sum's delta function a Gaussian's standard deviation of 0.95 meV, which is four spacings of the lower half of the modes. The modes have Bose–Einstein statistics, and the structure is frozen at every temperature. Anharmonicity, the long free paths of sound waves, any electrons' heat and a film's interfaces are left out.", "known_error": "It usually reads low, and it failed its check on films. For about 55 bulk oxide glasses at room temperature, it gave a median 0.8 of the measured value, and 0.65 to 1.1 for eight in ten. About a quarter of those were measured as diffusivities, which we multiplied by our own heat capacities. For 19 oxide and nitride films the median was 0.8 too, but that range was 0.5 to 1.6, and it predicted the changes between one laboratory's films no better than assuming none. In–Zn and In–Ga–Zn oxides read 0.45 to 0.75, and no oxide of Hf or Zr could be checked. Other temperatures are nearly unchecked, and the cold values can be much lower still, as Si₃N₄'s was at 100 K.", "at_300_k_w_per_m_k": 0.815, "along_x_y_and_z_at_300_k_w_per_m_k": [0.779, 0.873, 0.794], "by_temperature_w_per_m_k": {"100 K": 0.44, "150 K": 0.582, "200 K": 0.687, "250 K": 0.762, "300 K": 0.815, "400 K": 0.881, "500 K": 0.917, "600 K": 0.938}}, "dielectric_response": {"method": "Perturbation theory in r²SCAN+rVV10 by our DFT code, on a shifted 2×2×2 mesh, with the ions' part from the harmonic modes at Γ. One soft mode can dominate that part in a cell.", "known_error": "These weren't themselves checked against measurements. In 356 oxide cells both constants were a median 2% above those of a method in VASP, whose static constant erred by about 25% against measured oxides. That one was 1.6 to 1.8 times too high for five of nine films with much La or Zr, and only 0.4 to 0.6 of the four highest measured constants, those of Nb₂O₅, SrTa₂O₆, LaLuO₃ and a bismuth borate.", "electronic_dielectric_constant": 5.9, "static_dielectric_constant": 28.0, "mean_born_charges_e": {"Hf": 4.69, "La": 4.24, "N": -3.4, "O": -2.74}}, "run_times": ["r²SCAN+rVV10 relaxation, perturbation theory with a field and Allen–Feldman sums in our DFT code (102 atoms): 928 s on 16 vCPUs (AMD EPYC)."]}